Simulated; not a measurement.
{"material": "HfO2 with Al on 6.25% of the cation sites and compensating vacancies on 1.56% of the O sites, as a (111) film at +1% biaxial strain", "series": ["Fluorite oxides with 2 Al on cation sites and 1 anion vacancy, in a cell of 32 formula units, as a (111) film at +1% strain: the host changes", "HfO2 with 2 Al on cation sites and 1 anion vacancy, in a cell of 32 formula units, as a (111) film: the strain changes", "HfO2 with 2 X on cation sites and 1 anion vacancy, in a cell of 32 formula units, as a (111) film at +1% strain: the element X changes"], "method": "Plane-wave PAW DFT in our DFT code, with static nuclei, in a neutral periodic cell of 32 formula units, Hf30Al2O63. Structures were searched with the learned potential PET-MAD, which also proposed the steps, and relaxed on r²SCAN+rVV10's forces at the k-point (¼, ¼, ¼). Values in r²SCAN, PBEsol and LDA are each relaxed again in that functional, on its own lattice, and HSE06's are single points on the r²SCAN+rVV10 structures. Energies, gaps and charges are taken on four k-points that include Γ, after a search for lower electronic states, which also tries spin in the main method, and in the others if the gap is narrow. A gap is between the last filled and the first empty level there, a defect's included. The smooth cutoff is centred at 570 eV, or 510 eV in HSE06. The film is a bulk cell with no surfaces, whose plane is held at this strain from the same composition's stress-free polar phase (positive is tensile). It can stretch and shear out of that plane. The polar phase's long axis is a, its polar and spacer layers alternate along b, and its polar axis is c. Space groups are those of the pure oxides. Each phase was tested for a plateau by relaxing its atoms further, towards 0.001 eV/Å, and then its cell if they moved, and any fall of over 0.5 meV per formula unit was kept. The cations are in one fixed quasi-random arrangement. Coordinations are Hoppe's effective ones, with their weighted bond lengths. PET-MAD tried each compensating vacancy or guest anion on each site in turn, separately in each stress-free phase. The search for the tetragonal phase leans against forms in which Hf and Zr lose their eighth bond, and of two searches for a sevenfold phase, one that keeps it whole is preferred to one that half collapses. Each rival phase is clamped to the same plane, in the lowest of the orientations that fit it best. The polar phase has the film's named orientation, and is listed again in its own lowest one, which is the fair match for its rivals. Lattices are in the first one's axes. The orientations that are tried follow the pure phase's shape and symmetry, so with dopants or vacancies an untried one can lie lower. The other methods keep the main one's orientations, which needn't be their lowest, as the functionals differ in how far they favour a denser one. A phase that wasn't found may last in an orientation that fits less well. Two cells' levels are lined up by the mean electrostatic potential at their O atoms. There is no vibrational, surface or interface energy.", "known_errors": ["The checks against measurements give mean differences, for r²SCAN+rVV10 unless another method is named. Our marks were set beforehand. A value's is in brackets, and changes between compositions or stresses have to be within 50% of their size, with 80% going the right way.", "The polar phase's lattice constants, against measured ones of HfO2 with Ce, Y or Zr and of ZrO2: 0.6% off on 16 values (mark 1%). This met our marks.", "The HSE06 gap, against a film of Hf0.5Zr0.5O2: 6% too high on 1 value (mark 10%). This met our marks.", "The tetragonal phase's energy over the monoclinic's at 0 K, against the heats of that change in hot HfO2 and ZrO2: 28% too high on 2 values (mark 30%); the change is 98% off. This missed our marks.", "Whether the dopants with which one lab found a high remanent polarisation (Y, La, Sr, Ba, Nd, Sm and Er) favour polar over monoclinic HfO2, at 6.25%, more than those with a low one (Al, Ga, In, Mg, Co and Ni): 42 of 42 pairs go the right way. This met our marks. The order within either group wasn't tested.", "Which way HfO2's phases move with more Y, Sr, Ba, Mg or Ce, against experiment: 5 of 6 go the right way. This met our marks. The wrong one is Mg's.", "Other dopants weren't checked, nor the effects of vacancies or strain.", "VASP's r²SCAN+rVV10 differs by 6% on 23 energies (of 36 meV per formula unit on average).", "In undoped crystals, on 33 energies (of 47 meV per formula unit on average), the differences from the RPA are 6% for r²SCAN+rVV10, 33% for r²SCAN, 13% for PBEsol, 35% for LDA and 50% for HSE06.", "A doped cell's stress-free phases are searched twice, the second time harder. So a lower form may remain.", "Another quasi-random arrangement of the dopants changed 84 energies between phases by 24% on average, and 28 meV per formula unit at most."], "doubts": ["Some of these results are doubtful; see the notes after them."], "energy_over_the_polar_phase_meV_per_formula_unit": {"monoclinic (P2₁/c)": {"r²SCAN+rVV10": 31.1, "r²SCAN": 9.5, "PBEsol": 25.8, "HSE06": -4.3, "methods_agree_on_the_sign": "no among these, but there is no value in LDA"}, "antipolar orthorhombic (Pbca)": {"r²SCAN+rVV10": 0.9, "r²SCAN": 7.5, "PBEsol": 3.2, "LDA": 0.5, "HSE06": 10.2, "methods_agree_on_the_sign": "too close to tell"}, "tetragonal (P4₂/nmc)": {"methods_agree_on_the_sign": "yes"}, "non-polar orthorhombic (Pbcn)": {"r²SCAN+rVV10": 46.4, "r²SCAN": 18.4, "PBEsol": 42.8, "HSE06": 8.5, "methods_agree_on_the_sign": "yes among these, but there is no value in LDA"}, "best-oriented polar": {"r²SCAN+rVV10": 0.0, "r²SCAN": 0.0, "PBEsol": 0.0, "LDA": 0.0, "HSE06": 0.0, "methods_agree_on_the_sign": "too close to tell"}}, "lowest_of_these": {"r²SCAN+rVV10": "polar or best-oriented polar or antipolar (within 2 meV)", "r²SCAN": "polar or best-oriented polar (within 2 meV)", "PBEsol": "polar or best-oriented polar (within 2 meV)", "LDA": "polar or best-oriented polar or antipolar (within 2 meV)", "HSE06": "monoclinic"}, "changes": {"from": "HfO2 with Al on 6.25% of the cation sites and compensating vacancies on 1.56% of the O sites, as a (111) film at 0% biaxial strain", "the monoclinic (P2₁/c) phase's energy over that of the polar phase in the film's named orientation, in meV per formula unit": {"r²SCAN+rVV10": 11.8, "r²SCAN": 10.4, "PBEsol": 13.4, "HSE06": 10.5, "methods_agree_on_the_sign": "yes among these, but there is no value in LDA", "note": "In the other case a cell that this rests on has partly collapsed towards another phase or variant."}, "the antipolar orthorhombic (Pbca) phase's energy over that of the polar phase in the film's named orientation, in meV per formula unit": {"r²SCAN": 5.0, "LDA": 4.2, "HSE06": 3.9, "methods_agree_on_the_sign": "yes"}, "the tetragonal (P4₂/nmc) phase's energy over that of the polar phase in the film's named orientation, in meV per formula unit": {"methods_agree_on_the_sign": "yes", "note": "In the other case the tetragonal cell has lost many of its eighth bonds."}, "the best-oriented polar phase's energy over that of the polar phase in the film's named orientation, in meV per formula unit": {"r²SCAN+rVV10": 0.0, "r²SCAN": 0.0, "PBEsol": 0.0, "LDA": 0.0, "HSE06": 0.0, "methods_agree_on_the_sign": "too close to tell"}, "the polar phase's gap, in eV": {"r²SCAN+rVV10": -0.07, "r²SCAN": -0.06, "PBEsol": -0.05, "LDA": -0.06, "HSE06": -0.07, "methods_agree_on_the_sign": "yes"}, "the polar phase's last filled and first empty levels, in eV": {"HSE06": [-0.01, -0.08]}}, "phases": {"polar orthorhombic (Pca2₁)": {"search": "PET-MAD relaxed 17 starts, of which 17 kept this phase, and r²SCAN+rVV10 refined 1.", "r²SCAN+rVV10": {"a_b_c_A": [5.252, 5.01, 5.04], "angles_deg": [90.9, 90.7, 90.7], "volume_per_cation_site_A3": 33.15, "by_element": {"Al": {"bond_A": 1.916, "bader_charge_e": 2.59}, "Hf": {"coordination": 6.5, "bond_A": 2.126, "bader_charge_e": 2.73}, "O": {"coordination": 3.3, "bond_A": 2.11, "bader_charge_e": -1.38}}, "mean_anion_shifts_from_fluorite_A": {"tetragonal_along_a": 0.36, "polar_along_c": 0.234, "antipolar_along_c": 0.256}, "mean_stress_in_the_plane_GPa": 2.7, "rms_shift_from_the_pure_phase_A": 0.15}, "r²SCAN": {"a_b_c_A": [5.274, 5.021, 5.055], "angles_deg": [90.9, 90.7, 90.7]}, "PBEsol": {"a_b_c_A": [5.247, 5.009, 5.038], "angles_deg": [90.9, 90.8, 90.7]}, "LDA": {"a_b_c_A": [5.193, 4.97, 4.993], "angles_deg": [90.9, 90.8, 90.7]}, "gap_eV": {"r²SCAN+rVV10": 4.19, "r²SCAN": 4.24, "PBEsol": 3.73, "LDA": 3.71, "HSE06": 5.33}, "lowest_sites_found": [{"what": "anion vacancy", "bonded_sites": ["Al", "Hf", "Hf"], "nearest_dopant_A": 2.1}]}, "monoclinic (P2₁/c)": {"search": "PET-MAD relaxed 18 starts, of which 18 kept this phase, and r²SCAN+rVV10 refined 2.", "r²SCAN+rVV10": {"a_b_c_A": [5.03, 5.157, 5.405], "angles_deg": [85.4, 89.1, 91.6], "volume_per_cation_site_A3": 34.92, "by_element": {"Al": {"coordination": 4.7, "bond_A": 1.879, "bader_charge_e": 2.59}, "Hf": {"coordination": 6.0, "bond_A": 2.105, "bader_charge_e": 2.73}, "O": {"coordination": 3.0, "bond_A": 2.09, "bader_charge_e": -1.38}}, "mean_stress_in_the_plane_GPa": 4.7}, "r²SCAN": {"a_b_c_A": [5.039, 5.173, 5.431], "angles_deg": [85.2, 89.1, 91.6]}, "PBEsol": {"a_b_c_A": [5.031, 5.157, 5.406], "angles_deg": [85.4, 89.0, 91.5]}, "gap_eV": {"r²SCAN+rVV10": 4.66, "r²SCAN": 4.74, "PBEsol": 4.19, "HSE06": 5.85}, "last_filled_and_first_empty_levels'_shifts_from_the_polar_phase_eV": {"HSE06": [-0.17, 0.35]}, "lowest_sites_found": [{"what": "anion vacancy", "bonded_sites": ["Al", "Hf", "Hf"], "nearest_dopant_A": 2.1}]}, "antipolar orthorhombic (Pbca)": {"search": "PET-MAD relaxed 22 starts, of which 22 kept this phase, and r²SCAN+rVV10 refined 3.", "r²SCAN+rVV10": {"a_b_c_A": [5.221, 5.007, 5.036], "angles_deg": [91.0, 91.1, 91.1], "volume_per_cation_site_A3": 32.9, "by_element": {"Al": {"coordination": 5.3, "bond_A": 1.942, "bader_charge_e": 2.6}, "Hf": {"coordination": 6.7, "bond_A": 2.132, "bader_charge_e": 2.73}, "O": {"coordination": 3.4, "bond_A": 2.118, "bader_charge_e": -1.38}}, "mean_stress_in_the_plane_GPa": 4.2}, "r²SCAN": {"a_b_c_A": [5.236, 5.022, 5.05], "angles_deg": [91.0, 91.2, 91.1]}, "PBEsol": {"a_b_c_A": [5.218, 5.008, 5.035], "angles_deg": [91.0, 91.1, 91.1]}, "LDA": {"a_b_c_A": [5.169, 4.967, 4.992], "angles_deg": [91.0, 91.1, 91.0]}, "gap_eV": {"r²SCAN+rVV10": 4.34, "r²SCAN": 4.41, "PBEsol": 3.87, "LDA": 3.84, "HSE06": 5.47}, "last_filled_and_first_empty_levels'_shifts_from_the_polar_phase_eV": {"HSE06": [0.06, 0.2]}, "lowest_sites_found": [{"what": "anion vacancy", "bonded_sites": ["Al", "Hf", "Hf", "Hf"], "nearest_dopant_A": 2.2}]}, "tetragonal (P4₂/nmc)": {"search": "PET-MAD relaxed 19 starts, of which 19 kept this phase, and r²SCAN+rVV10 refined 3.", "r²SCAN+rVV10": {"a_b_c_A": [5.215, 5.05, 5.062], "angles_deg": [90.2, 90.9, 90.7], "volume_per_cation_site_A3": 33.32, "by_element": {"Al": {"coordination": 4.0, "bond_A": 1.802, "bader_charge_e": 2.58}, "Hf": {"coordination": 6.4, "bond_A": 2.129, "bader_charge_e": 2.73}, "O": {"coordination": 3.1, "bond_A": 2.102, "bader_charge_e": -1.38}}, "mean_stress_in_the_plane_GPa": 3.4, "rms_shift_from_the_pure_phase_A": 0.31, "share_of_Hf_and_Zr_with_eight_bonds_of_those_that_vacancies_allow": 0.46}, "r²SCAN": {"a_b_c_A": [5.235, 5.062, 5.073], "angles_deg": [90.3, 91.0, 90.7]}, "PBEsol": {"a_b_c_A": [5.209, 5.05, 5.06], "angles_deg": [90.2, 90.9, 90.7]}, "LDA": {"a_b_c_A": [5.154, 5.009, 5.018], "angles_deg": [90.2, 91.0, 90.7]}, "gap_eV": {"r²SCAN+rVV10": 4.78, "r²SCAN": 4.83, "PBEsol": 4.23, "LDA": 4.17, "HSE06": 5.95}, "last_filled_and_first_empty_levels'_shifts_from_the_polar_phase_eV": {"HSE06": [-0.08, 0.54]}, "lowest_sites_found": [{"what": "anion vacancy", "bonded_sites": ["Al", "Hf", "Hf", "Hf"], "nearest_dopant_A": 2.0}]}, "non-polar orthorhombic (Pbcn)": {"search": "PET-MAD relaxed 20 starts, of which 18 kept this phase, and r²SCAN+rVV10 refined 2.", "r²SCAN+rVV10": {"a_b_c_A": [5.483, 5.129, 4.969], "angles_deg": [90.4, 88.8, 86.9], "volume_per_cation_site_A3": 34.88, "by_element": {"Al": {"coordination": 5.4, "bond_A": 1.903, "bader_charge_e": 2.59}, "Hf": {"coordination": 5.8, "bond_A": 2.087, "bader_charge_e": 2.73}, "O": {"coordination": 2.9, "bond_A": 2.073, "bader_charge_e": -1.38}}, "mean_stress_in_the_plane_GPa": 0.6}, "r²SCAN": {"a_b_c_A": [5.52, 5.149, 4.976], "angles_deg": [90.4, 88.7, 86.6]}, "PBEsol": {"a_b_c_A": [5.486, 5.13, 4.97], "angles_deg": [90.3, 88.8, 86.8]}, "gap_eV": {"r²SCAN+rVV10": 4.47, "r²SCAN": 4.56, "PBEsol": 4.1, "HSE06": 5.71}, "last_filled_and_first_empty_levels'_shifts_from_the_polar_phase_eV": {"HSE06": [-0.18, 0.19]}, "lowest_sites_found": [{"what": "anion vacancy", "bonded_sites": ["Al", "Hf", "Hf"], "nearest_dopant_A": 2.0}]}, "best-oriented polar": {"search": "PET-MAD relaxed 22 starts, of which 22 kept this phase, and r²SCAN+rVV10 refined 4.", "r²SCAN+rVV10": {"a_b_c_A": [5.253, 5.01, 5.041], "angles_deg": [90.9, 90.7, 90.7], "volume_per_cation_site_A3": 33.15, "by_element": {"Al": {"bond_A": 1.916, "bader_charge_e": 2.59}, "Hf": {"coordination": 6.5, "bond_A": 2.126, "bader_charge_e": 2.73}, "O": {"coordination": 3.3, "bond_A": 2.11, "bader_charge_e": -1.38}}, "mean_stress_in_the_plane_GPa": 2.7}, "r²SCAN": {"a_b_c_A": [5.274, 5.021, 5.055], "angles_deg": [90.9, 90.7, 90.7]}, "PBEsol": {"a_b_c_A": [5.247, 5.009, 5.038], "angles_deg": [90.9, 90.8, 90.7]}, "LDA": {"a_b_c_A": [5.193, 4.97, 4.993], "angles_deg": [90.9, 90.8, 90.7]}, "gap_eV": {"r²SCAN+rVV10": 4.19, "r²SCAN": 4.24, "PBEsol": 3.73, "LDA": 3.71, "HSE06": 5.33}, "last_filled_and_first_empty_levels'_shifts_from_the_polar_phase_eV": {"HSE06": [0.0, 0.0]}}}, "r²SCAN+rVV10_structure_of_the_polar_phase": {"cell_A": [[10.504, -0.078, -0.085], [-0.046, 10.019, -0.085], [-0.046, -0.078, 10.081]], "fractional_positions": {"Al": "0.0056 0.0073 0.0126; 0.2179 0.4930 0.2689", "Hf": "0.0141 0.0092 0.4989; 0.9855 0.2381 0.2451; 0.9830 0.2353 0.7593; 0.0252 0.5085 0.0071; 0.0120 0.5055 0.5021; 0.9954 0.7469 0.2517; 0.9837 0.7472 0.7524; 0.2326 0.0081 0.2437; 0.2371 0.0144 0.7390; 0.2650 0.2507 0.0127; 0.2654 0.2431 0.4962; 0.2310 0.5076 0.7453; 0.2776 0.7217 0.0143; 0.2614 0.7337 0.4893; 0.5108 0.0100 0.9974; 0.5150 0.0093 0.4959; 0.4842 0.2487 0.2507; 0.4815 0.2465 0.7511; 0.5268 0.5102 0.9939; 0.5141 0.5093 0.4951; 0.4892 0.7431 0.2527; 0.4780 0.7423 0.7449; 0.7336 0.0085 0.2442; 0.7294 0.0081 0.7479; 0.7635 0.2427 0.9982; 0.7668 0.2414 0.4986; 0.7399 0.5067 0.2492; 0.7358 0.5118 0.7455; 0.7739 0.7490 0.9990; 0.7649 0.7419 0.4971", "O": "0.1330 0.1431 0.1249; 0.1152 0.1396 0.3747; 0.1359 0.1474 0.6271; 0.1002 0.0928 0.8805; 0.0721 0.4044 0.1822; 0.1817 0.4074 0.4299; 0.0637 0.4068 0.6807; 0.1814 0.4034 0.9196; 0.1596 0.6209 0.1371; 0.1109 0.6338 0.3754; 0.1326 0.6433 0.6262; 0.1219 0.6571 0.8839; 0.0809 0.8962 0.1389; 0.1719 0.8967 0.4068; 0.0719 0.9063 0.6711; 0.3851 0.1123 0.1253; 0.3642 0.1020 0.3739; 0.3830 0.1060 0.6242; 0.3522 0.1133 0.8765; 0.3157 0.3546 0.1869; 0.4344 0.3356 0.4325; 0.3169 0.3430 0.6762; 0.4343 0.3415 0.9324; 0.4114 0.6218 0.1106; 0.3560 0.5973 0.3583; 0.3813 0.6064 0.6162; 0.3697 0.6005 0.8693; 0.3247 0.8460 0.1743; 0.4284 0.8366 0.4279; 0.3123 0.8420 0.6694; 0.4040 0.8545 0.9146; 0.6351 0.1439 0.1223; 0.6152 0.1433 0.3715; 0.6333 0.1446 0.6229; 0.6041 0.1416 0.8733; 0.5718 0.4091 0.1746; 0.6823 0.4085 0.4278; 0.5658 0.4122 0.6779; 0.6886 0.4103 0.9219; 0.6537 0.6407 0.1220; 0.6153 0.6407 0.3718; 0.6321 0.6455 0.6207; 0.6169 0.6506 0.8709; 0.5690 0.9060 0.1695; 0.6779 0.9063 0.4219; 0.5626 0.9084 0.6739; 0.6761 0.9088 0.9265; 0.8887 0.0990 0.1133; 0.8654 0.1035 0.3703; 0.8853 0.1049 0.6216; 0.8478 0.1207 0.8649; 0.8206 0.3385 0.1777; 0.9316 0.3379 0.4254; 0.8197 0.3420 0.6776; 0.9389 0.3392 0.9354; 0.9010 0.6122 0.1263; 0.8656 0.6068 0.3754; 0.8825 0.6082 0.6248; 0.8698 0.6113 0.8760; 0.8254 0.8437 0.1795; 0.9302 0.8424 0.4252; 0.8170 0.8425 0.6760; 0.9370 0.8613 0.9232"}}, "notes_on_the_results": {"doubts": ["The cell that is listed as the monoclinic phase is strongly distorted, and lies 33% of the way to the polar phase.", "In LDA, the monoclinic phase relaxed to a structure nearer to the tetragonal phase. It ended 0.36 Å rms from the pure tetragonal phase, with 1 atom over 0.7 Å from its sites, and 45% of the way to the monoclinic phase.", "The cell that is listed as tetragonal is so only on average. It has distorted with the cell's own period, and only 46% of the Hf and Zr that could have eight bonds keep them. An undistorted tetragonal phase would lie higher.", "In LDA, the Pbcn phase relaxed to a structure nearer to the polar phase. It ended 0.14 Å rms from the pure polar phase, with 0 atoms over 0.7 Å from its sites, and 7% of the way to the antipolar phase."]}, "run_times": ["one phase's search with PET-MAD, and its r²SCAN+rVV10 relaxations in our DFT code, 10 runs (95 atoms): 638 to 3,244 s each on 4 vCPUs (AMD EPYC).", "tighter r²SCAN+rVV10 relaxations of the phases in our DFT code, 7 runs (95 atoms): 57 to 222 s each on 8 vCPUs (AMD EPYC, AMD EPYC 9755, Intel Xeon).", "one phase's r²SCAN+rVV10 relaxations in our DFT code as a clamped film, with starts and steps from PET-MAD, 6 runs (95 atoms): 215 to 364 s each on 8 vCPUs (AMD EPYC).", "r²SCAN+rVV10 single points in our DFT code, with a search for lower electronic states and Bader charges (95 atoms): 3,447 s on 8 vCPUs (Intel Xeon).", "the phases, bands and saddle relaxed again in r²SCAN, in our DFT code, with steps from PET-MAD (95 atoms): 2,868 s on 8 vCPUs (Intel Xeon).", "tighter r²SCAN relaxations of the phases in our DFT code (95 atoms): 780 s on 8 vCPUs (Intel Xeon).", "r²SCAN single points in our DFT code, with a search for lower electronic states (95 atoms): 1,290 s on 8 vCPUs (Intel Xeon).", "the phases, bands and saddle relaxed again in PBEsol, in our DFT code, with steps from PET-MAD (95 atoms): 3,508 s on 8 vCPUs (Intel Xeon).", "tighter PBEsol relaxations of the phases in our DFT code (95 atoms): 277 s on 8 vCPUs (Intel Xeon).", "PBEsol single points in our DFT code, with a search for lower electronic states (95 atoms): 343 s on 8 vCPUs (Intel Xeon).", "the phases, bands and saddle relaxed again in LDA, in our DFT code, with steps from PET-MAD (95 atoms): 2,853 s on 8 vCPUs (Intel Xeon).", "tighter LDA relaxations of the phases in our DFT code (95 atoms): 263 s on 8 vCPUs (Intel Xeon).", "LDA single points in our DFT code, with a search for lower electronic states (95 atoms): 541 s on 8 vCPUs (Intel Xeon).", "HSE06 single points in our DFT code, with a search for lower electronic states (95 atoms): 3,009 s on 16 vCPUs (AMD EPYC).", "HSE06 single points in our DFT code, with a search for lower electronic states, 2 runs (95 atoms): 14 to 82 s each on one H100."]}